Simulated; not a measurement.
{"formula": "CsCeMnO3", "space_group": "Cmcm", "property": "band gap", "method": {"name": "HSE06, without phonons or spin–orbit coupling", "program": "dft", "known_error": "In our tests on 44 magnetic insulators of 3d metals, HSE06 missed the measured gap, mostly an edge of absorption, by 0.7 eV on average, and was usually too wide."}, "notes": ["Whether the gap is direct is judged in the zone of the magnetic cell, which is twice as large as the crystal's primitive cell and folds its bands.", "The remaining notes are on the crystal's structure and ground state.", "r²SCAN+U can choose the wrong magnetic order, or give one to a crystal that really has none."], "structure": {"cell": {"a": 3.739, "b": 13.308, "c": 9.816}, "sites": [["Cs", "4c", 0, 0.2718, 0.25], ["Ce", "4a", 0, 0, 0], ["Mn", "4c", 0, 0.5462, 0.25], ["O", "4c", 0, 0.969, 0.25], ["O", "8f", 0, 0.397, 0.5637]], "relaxed_in": "r²SCAN+U (U = 1 eV on Ce and 1.7 eV on Mn)", "starting_structure": "a calculated one from the Open Quantum Materials Database"}, "values": {"band_gap_eV": 2.42, "gap_type": "direct", "least_direct_gap_eV": 2.42, "sizes_of_the_largest_moments_within_atomic_spheres_μB": {"Mn": 3.87, "Ce": 0.93}}, "ground_state": {"method": "r²SCAN+U", "program": "dft", "energy_above_hull_meV_per_atom": 66, "band_gap_eV": 1.07, "magnetic_order": "antiferromagnetic"}, "run_times": {"this_property": ["HSE06 single point with band energies (24 atoms, 20 k-points, bands at 6 k-points, spin-polarised): 24 min on 16 vCPUs (Intel Xeon)."]}}